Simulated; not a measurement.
{"formula": "Zr2Ta4In3C3", "space_group": "C2/c", "property": "Bader charges", "method": {"name": "r²SCAN, with Bader's analysis of the density", "program": "our DFT code", "known_error": "In our tests on over 100 crystals, our DFT code's and VASP's mean charges of an element differed by 0.01 e in the median, and by about 0.3 e at most, in perchlorates, where our DFT code's match a calculation with all the electrons."}, "notes": ["A Bader charge is not an oxidation state: in a salt it's usually smaller, and in an alloy it also counts how the atoms share the space.", "Our own script averages the atoms' charges, and gives any maximum of the density on a bond between two like atoms of a non-metal or metalloid to those atoms.", "Electrons between the atoms, as in an electride, count as an atom's unless the density has a maximum there.", "The values leave out spin–orbit coupling."], "values": {"mean_charges_e": {"Zr": 1.58, "Ta": 1.24, "In": -0.64, "C": -2.07}, "mean_basin_volumes_Å3": {"Zr": 13.7, "Ta": 15.1, "In": 23.7, "C": 12.2}}, "structure": {"cell": {"a": 9.63, "b": 5.553, "c": 14.974, "beta": 102.51}, "sites": [["Zr", "8f", 0.0496, 0.0812, 0.9079], ["Ta", "8f", 0.1102, 0.4101, 0.0799], ["Ta", "8f", 0.2263, 0.4195, 0.4199], ["In", "4e", 0, 0.555, 0.25], ["In", "8f", 0.1813, 0.0968, 0.2516], ["C", "4c", 0.25, 0.25, 0], ["C", "8f", 0.0856, 0.2562, 0.4999]], "relaxed_in": "r²SCAN", "starting_structure": "a calculated one from the Open Quantum Materials Database"}, "ground_state": {"method": "r²SCAN", "program": "our DFT code", "energy_above_hull_meV_per_atom": 21, "magnetic_order": "none"}, "run_times": {"this_property": ["Our DFT code, r²SCAN single point with Bader charges (24 atoms, 243 k-points): 43 s on 16 vCPUs (Intel Xeon)."]}}